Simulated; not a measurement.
{"series": "interstitial O beside site 99 in a stack of HfO₂/SiO₂ on Si(001), and in stacks of the same bonding, by the high-κ layer's share of Zr", "what_changes": "the high-κ layer's share of Zr", "about": "These values are gathered from the members' own records, and the series may have further members that aren't given here. A pair of members is compared in the methods that have both. The methods disagree on it if two put it in opposite orders, each by more than any stated margin, and it's otherwise too close to tell if one is within that margin. Signs are counted likewise. A percentage is null where the mean size is within the margin. Agreement between methods doesn't show that they're right.", "quantities": [{"quantity": "the formation energy of charge 0, in eV, with atoms exchanged with their elements", "methods_and_checks": ["Plane-wave PAW DFT, with waves that fade out about a cutoff of 510 eV and end at 561, the one k-point (¼, ¼, ¼) and 0.01 eV of Gaussian smearing. The meta-GGA r²SCAN and the screened hybrid HSE06 each relaxed all the atoms, at a fixed lattice. Each cell is a periodic stack of 200 to 350 atoms or so, and a charge's images are corrected for in a model of layered dielectrics. Each charge has the lowest form that a search found near that site with the charge kept at the defect. Where a level lies outside the stack's gap, one of its charges is only metastable, and may lie several eV over a form that gives its carrier to the bands. A layer's band edges are calculated apart, in the same functional on a k-mesh, and lined up by the potential at its inner atoms. They are the bulk material's, and lack a thin layer's confinement, though a monolayer's are those of the lone sheet. A crystal's have r²SCAN's shift from spin–orbit coupling, which nothing else has, and a glass's lie in the tails of its bands. Against 10 measured levels of dangling bonds at Si and SiC under SiO₂, HSE06 was 0.58 eV off on average (28% of the gap). That failed our check, as it did no better between like cases than predicting no change. On Si its +1/0 levels were on average 0.31 eV too low (28%), and its 0/−1 levels 0.13 eV too high (12%). On SiC those of a C adatom over a second-layer C, which may not be the measured centre, were 2.01 eV too high (62%). Against 46 measured levels of main-group defects in bulk crystals, placed in the middle of such stacks' channels, HSE06 gave a value for 43, and was 0.13 eV off on average (7% of the gap). That missed our marks, but beat predicting no change between like cases. Against 24 measured levels of transition metals placed likewise, HSE06 was 0.18 eV off on average (13% of the gap). That passed our check. Against 9 measured levels in insulators, which are less surely assigned, HSE06 gave a value for 7, and was 0.54 eV off on average (8% of the insulator's calculated gap), mostly too low. That missed our marks, but beat predicting no change between like cases. Against 36 measured valence offsets at insulators, HSE06 was 0.73 eV off on average (36% of their size), mostly too low. That missed our marks, but beat predicting no change between like cases. HSE06's isotropic hyperfine couplings were a median of 22% from 9 measured ones. That missed our marks, but beat predicting no change between like cases."], "members": [{"member": "0%: interstitial O, 0.6 Å into the Si from interface 1, the upper (001) face of Si under SiO₂ (started beside O99), from the valence edge of Si", "note": "In HSE06's charge 0 the added atom has displaced one of the stack's own, which leaves O107 as the interstitial. A cell of twice the area moves HSE06's energy of charge 0 by +0.15 eV, so the values aren't converged to better than that.", "HSE06": -4.43, "HISS": -4.79, "r²SCAN": -4.58}, {"member": "48%: interstitial O, 0.6 Å into the Si from interface 1, the upper (001) face of Si under SiO₂ (started beside O99), from the valence edge of Si", "note": "In HSE06's charge 0 the added atom has displaced one of the stack's own, which leaves O107 as the interstitial. A cell of twice the area moves HSE06's energy of charge 0 by +0.15 eV, so the values aren't converged to better than that.", "HSE06": -4.43, "HISS": -4.8, "r²SCAN": -4.57}, {"member": "100%: interstitial O, 0.6 Å into the Si from interface 1, the upper (001) face of Si under SiO₂ (started beside O99), from the valence edge of Si", "note": "In HSE06's charge 0 the added atom has displaced one of the stack's own, which leaves O107 as the interstitial. A cell of twice the area moves HSE06's energy of charge 0 by +0.15 eV, so the values aren't converged to better than that.", "HSE06": -4.45, "HISS": -4.81, "r²SCAN": -4.58}], "agreement": {"margin": 0.05, "all methods": {"on_each_member's_sign": {"agree": 3, "disagree": 0}, "on_each_pair's_order": {"agree": 0, "disagree": 0, "too_close_to_tell": 3}}, "HISS against HSE06": {"on_each_member's_sign": {"agree": 3, "disagree": 0}, "on_each_pair's_order": {"agree": 0, "disagree": 0, "too_close_to_tell": 3}, "mean_difference": -0.363, "mean_absolute_difference_as_percent_of_the_mean_size": 8.2, "mean_absolute_difference_in_changes_between_members_as_percent_of_their_mean_size": null}, "r²SCAN against HSE06": {"on_each_member's_sign": {"agree": 3, "disagree": 0}, "on_each_pair's_order": {"agree": 0, "disagree": 0, "too_close_to_tell": 3}, "mean_difference": -0.14, "mean_absolute_difference_as_percent_of_the_mean_size": 3.2, "mean_absolute_difference_in_changes_between_members_as_percent_of_their_mean_size": null}}}]}